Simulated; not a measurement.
{"formula": "Tl2V5O13", "space_group": "I4mm", "property": "relaxed structure and formation energy", "method": {"name": "r²SCAN+U (U = 1 eV on V)", "program": "our DFT code", "known_error": "On oxides and halides with a U in our tests, it missed measured formation enthalpies by 0.03 eV per atom and volumes by 1% on average. Its competing phases and elements may have used any of our builds. Put on one zero, their energies agreed within 0.13 meV per atom in nine of ten, but about one magnetic run in fifty ended in another state."}, "notes": ["The values with spin–orbit coupling rest on a further run, with no atom moved and the spins started along c. All the others leave it out. In our tests on six compounds, our DFT code and VASP differed by 0.01 eV per atom on average in the coupling's effect on the formation energy.", "The hull is built from a list of measured and predicted phases of these elements, in the same method. Most of those were relaxed by a learned potential and then loosely by DFT, which in a few left the potential's cell as it was.", "The energies of the metals with a U, and of O₂, F₂ and Cl₂, each have a shift that is fitted to measured formation enthalpies.", "A label such as V1 counts that element's sites, in the structure's order.", "The formation energy is relative to hcp Tl, V's fitted energy and O₂'s fitted energy.", "Our list of phases has no other structure of this formula, so none was compared.", "Its gap is called direct or indirect in the zone of the magnetic cell, which is twice as large as the crystal's primitive cell and folds its bands.", "In our tests on six oxides and oxyhalides of Ti or V with one d electron, the gap in r²SCAN with a U was 0.1 to 0.7 eV too narrow in three, but about 0.8 too wide in the three whose measured gaps are only 0.1 to 0.2 eV.", "r²SCAN+U can choose the wrong magnetic order, or give one to a crystal that really has none.", "A U can give moments to a compound with one d electron that really has none, as it does the metal SrVO₃, and VO₂, whose ions really pair."], "caution": "Some of these results are doubtful; see the notes after them.", "values": {"formation_energy_eV_per_atom": -2.174, "energy_above_hull_meV_per_atom": 9, "band_gap_eV": 1.43, "gap_is_direct": false, "least_direct_gap_eV": 1.46, "density_g_per_cm3": 4.45, "volume_Å3_per_atom": 16.25, "magnetic_order": "antiferromagnetic", "kind_of_order_is_decided_in_this_method": true, "net_moment_μB_per_formula_unit": 0.0, "formation_energy_with_spin_orbit_eV_per_atom": -2.153, "band_gap_with_spin_orbit_eV": 1.43, "dimensions_of_bonding": 3, "is_polar": true, "nearest_neighbours_Å": {"V–O": 1.6, "Tl–O": 3.01}, "neighbours": {"Tl": "12 O at 3.01 to 3.42 Å [2 more O at 3.94 Å]", "V1": "5 O (1 at 1.60 and 4 at 1.93 Å) [VO₅ square pyramid]", "V2": "4 O (1 at 1.61, 1 at 1.69 and 2 at 1.79 Å) [VO₄ tetrahedron, uneven bonds, angles 106 to 113°]", "O1": "1 V at 1.60 Å", "O2": "2 V at 1.69 and 1.93 Å (151° apart) and 2 Tl at 3.26 Å", "O3": "1 V at 1.61 Å and 2 Tl at 3.03 Å", "O4": "2 V at 1.79 Å (150° apart) and 2 Tl at 3.01 and 3.42 Å"}, "shortest_distances_of_other_pairs_Å": {"V–V": 3.46, "Tl–V": 3.85}, "lowest_mixture_of_other_formulas": [{"formula": "Tl3V5O14", "space_group": "P31m", "share_of_atoms": 0.688, "formation_energy_eV_per_atom": -2.106, "structure_is_from": "the Materials Project"}, {"formula": "V6O13", "space_group": "C2/m", "share_of_atoms": 0.237, "formation_energy_eV_per_atom": -2.405, "structure_is_from": "the Materials Project"}, {"formula": "TlV3O8", "space_group": "P2_1/m", "share_of_atoms": 0.075, "formation_energy_eV_per_atom": -2.184, "structure_is_from": "the Materials Project"}], "energy_above_that_mixture_meV_per_atom": 9}, "structure": {"cell": {"a": 7.782, "c": 10.732}, "sites": [["Tl", "4b", 0, 0.5, 0], ["V", "2a", 0, 0, 0.0905], ["V", "8c", 0.2222, 0.2222, 0.7508], ["O", "2a", 0, 0, 0.9411], ["O", "8c", 0.1685, 0.1685, 0.1397], ["O", "8c", 0.2158, 0.2158, 0.3863], ["O", "8d", 0.2719, 0, 0.7271]], "relaxed_in": "r²SCAN+U (U = 1 eV on V)", "before_relaxation": {"source": "a calculated one from the Open Quantum Materials Database", "space_group": "I4mm", "cell": {"a": 7.695, "c": 10.503}, "sites": [["Tl", "4b", 0, 0.5, 0], ["V", "2a", 0, 0, 0.0823], ["V", "8c", 0.2258, 0.2258, 0.7549], ["O", "2a", 0, 0, 0.9246], ["O", "8c", 0.1721, 0.1721, 0.1301], ["O", "8c", 0.1988, 0.1988, 0.3892], ["O", "8d", 0.2839, 0, 0.7358]]}}, "notes_on_the_results": {"notes": ["DFT reaches this structure both by itself and after a learned potential has taken the relaxation's first steps. No distortion of lower symmetry was looked for, except any that an order of spins or orbitals brings, so the crystal may be unstable against one.", "Through its 12 O, Tl shares edges with 6 Tl and 10 V. Through its 5 O, V1 shares edges with 4 Tl, and corners with 4 V (V–O–V 151°). Through its 4 O, V2 shares edges with 4 Tl, and corners with 3 V (V–O–V 150 to 151°).", "The relaxed crystal is itself among the listed phases, one from OQMD.", "Occupations of the d shells' natural orbitals, out of 1 for each spin, with U = 1 eV on V: V1, majority 0.87, 0.36, 0.31 × 2, 0.24 and minority 0.32, 0.26 × 2, 0.24, 0.09; V2, majority 0.39, 0.34 × 2, 0.32, 0.27 and minority 0.38, 0.34, 0.32, 0.29, 0.27.", "The electrons with a U may settle in several states, and this is the lowest that a search found in this cell."]}, "run_times": {"relaxation_and_ground_state": ["The learned potential PET-OMat, first guess at the structure, which DFT may not use (20 atoms): 7 s on 4 vCPUs (Intel Xeon).", "Our DFT code, r²SCAN+U single point, 10 runs: from 12 s (20 atoms, 3×3×3 k-mesh, light settings) to 57 s (40 atoms, 16 k-points, spin-polarised, light settings) on 4 vCPUs (Intel Xeon), summing to 5.0 min.", "Our DFT code, r²SCAN+U single point (40 atoms, 16 k-points, spin-polarised, light settings): 16 s on 16 vCPUs (Intel Xeon).", "Our DFT code, r²SCAN+U search for the lowest filling of the orbitals, 3 runs (spin-polarised, light settings): from 15 s (20 atoms, 2×2×2 k-mesh) to 61 s (40 atoms, 4 k-points) on 4 vCPUs (Intel Xeon), summing to 96 s.", "Our DFT code, r²SCAN+U relaxation, 7 runs: from 15 s (20 atoms, 5×5×5 k-mesh, spin-polarised, 2 steps) to 70 s (40 atoms, 72 k-points, spin-polarised, 5 steps) on 16 vCPUs (Intel Xeon), summing to 4.0 min.", "Our DFT code, r²SCAN+U relaxation (20 atoms, 3×3×3 k-mesh, 8 steps): 39 s on 4 vCPUs (Intel Xeon).", "Our DFT code, r²SCAN+U single point with band energies, 3 runs (40 atoms, spin-polarised): from 21 s (16 k-points, bands at 11 k-points) to 2.1 min (72 k-points, bands at 44 k-points) on 16 vCPUs, summing to 3.5 min.", "Our DFT code, r²SCAN+U+SOC single point with band energies (40 atoms, 16 k-points, bands at 11 k-points): 96 s on 16 vCPUs (Intel Xeon).", "Together these used 3.0 vCPU-hours."]}}